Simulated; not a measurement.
{"formula": "Mg2Ni2Cu", "space_group": "P4/mbm", "property": "plasma frequency and Fermi velocity", "method": {"name": "r²SCAN", "program": "The DFT code and BoltzTraP2 26.3.1", "known_error": "In our tests on 28 metals, its plasma frequencies missed the measured ones by 13% in the median and were mostly too high, most of all in the magnets Fe and FeSn, at 1.7 and 2.6 times the measured."}, "notes": ["BoltzTraP2 interpolated the bands from 150 irreducible k-points. The sums over the Fermi surface are at 300 K, without spin–orbit coupling. The plasma frequency is Drude's, unscreened. All electrons are taken to have one mean free path λ, which isn't calculated. Correlations that make electrons heavier are left out."], "values": {"plasma_frequency_eV": 4.36, "rms_fermi_velocity_1e5_m_per_s": 6.45, "resistivity_times_mean_free_path_1e-16_ohm_m2": 18.4, "lowest_plasma_frequency_eV": 3.0, "highest_plasma_frequency_eV": 6.24, "resistivity_times_mean_free_path_along_best_axis_1e-16_ohm_m2": 10.3, "resistivity_times_mean_free_path_along_worst_axis_1e-16_ohm_m2": 30.3}, "structure": {"cell": {"a": 6.058, "c": 3.883}, "sites": [["Mg", "4g", 0.1736, 0.6736, 0], ["Ni", "4h", 0.3691, 0.8691, 0.5], ["Cu", "2b", 0, 0, 0.5]], "relaxed_in": "r²SCAN", "starting_structure": "a calculated one from the Alexandria database"}, "ground_state": {"method": "r²SCAN", "program": "dft", "energy_above_hull_meV_per_atom": 97, "magnetic_order": "none"}, "notes_on_the_results": {"notes": ["The plasma frequency is 3.00 eV in the ab plane and 6.24 along c, with a root mean square of 4.36. On their own k-mesh, these sums have 0.25 states per eV and atom at the Fermi level.", "The resistivity times λ is 30.3 × 10⁻¹⁶ Ω m² in the ab plane and 10.3 along c, with a harmonic mean of 18.4."]}, "run_times": {"this_property": ["r²SCAN single point with band energies (10 atoms, 300 k-points, bands at 64 k-points): 27 s on 4 vCPUs (Intel Xeon).", "r²SCAN single point with band energies, 2 runs (10 atoms, 300 k-points): 6 s (bands at 150 k-points) and 11 s (bands at 320 k-points) on 16 vCPUs (Intel Xeon).", "BoltzTraP2, band interpolation and Boltzmann transport, 2 runs (10 atoms): 4 s (5 bands, 64 irreducible k-points) and 4 s (6 bands, 150 irreducible k-points) on 4 vCPUs (AMD EPYC).", "Together these used 6.9 vCPU-minutes."]}}